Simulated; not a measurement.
{"formula": "Sc2(SeO3)3", "space_group": "P6_3/m", "property": "point defect", "of": {"defect": "interstitial O"}, "method": {"name": "DD-RSH-CAM supercell at one k-point, with the atoms held where r²SCAN left them after a search in PBEsol, and corrected for its size", "program": "VASP 6.6.1, with our DFT code for the band gap and the permittivities, and pydefect 0.10.1 for the correction"}, "notes": ["Charges from +2 to −2 were calculated, in a supercell of 84 atoms whose images lie 11.2 Å apart. There, at one mean-value k-point, away from Γ, VASP relaxed 15 defect structures with PBEsol, and then, with r²SCAN, the best at each charge that the defect held. A relaxation stops, often at its first step in the second functional, once it is predicted to gain under 4 meV more in the first or 8 meV in the second, and that gain is counted. One that runs out of steps may have up to 50 meV left. The size correction (after Kumagai and Oba) uses a static permittivity of 7.5 to 9.1 by axis.", "In our tests on nine oxides of Zn, Cd or main-group metals, DD-RSH-CAM's gap was always wider than the measured one, by 0.7 eV on average. So this gap may be too wide, and levels may lie nearer one edge or both than is given.", "The remaining notes are on the crystal's structure and ground state.", "The gap in r²SCAN is typically 20 to 30% too narrow, by our tests."], "caution": "Some of these results are doubtful; see the notes after them.", "values": {"host_band_gap_eV": 7.99, "stable_charges": null, "transition_levels": [{"charges": "+2/0", "above_valence_band_eV": null, "below_conduction_band_eV": null}, {"charges": "0/-2", "above_valence_band_eV": 5.76, "below_conduction_band_eV": 2.23}]}, "structure": {"cell": {"a": 8.187, "c": 7.671}, "sites": [["Sc", "4f", "1/3", "2/3", 0.0449], ["Se", "6h", 0.3018, 0.0319, 0.25], ["O", "6h", 0.1275, 0.509, 0.25], ["O", "12i", 0.1678, 0.7489, 0.5783]], "relaxed_in": "r²SCAN", "starting_structure": "a measured one from the Crystallography Open Database"}, "ground_state": {"method": "r²SCAN", "program": "our DFT code", "energy_above_hull_meV_per_atom": 0, "magnetic_order": "none"}, "notes_on_the_results": {"notes": ["VASP then ran DD-RSH-CAM on five of the defect's structures and on the perfect cell, with the atoms held. Those are the states that were stable in r²SCAN or might become so, and the hybrid hasn't tested any other charge. The valence-band top is the perfect cell's highest level, moved by r²SCAN's step from its k-point to the true top, and the gap of 8.0 eV is DD-RSH-CAM's by our DFT code. DD-RSH-CAM's share of exact exchange falls from 100% at short range to 31% at long range, which is the inverse of the crystal's electronic permittivity, and is half way between at 0.4 Å.", "As the Fermi level rises through the gap, the defect's charge seems to go from +2 to 0, then −2. (+2/0) isn't settled: at a charge of +1, a further electron may well be held like the one before it, but this method can't show by how much. Whatever that state's energy, the charges +2 and 0 cross 1.46 eV above the valence-band top and 6.53 eV below the conduction-band bottom. The charge of 0 may not be stable at all, since the state at a charge of +1 may lie lower. (0/−2) lies 5.76 eV above the valence-band top and 2.23 eV below the conduction-band bottom. It takes more than one electron at once (negative U), and there the charge −1 lies 0.66 eV higher.", "Counting from the valence-band top, the study from r²SCAN's energies, in HSE06's gap of 5.7 eV, has (+2/0) unsettled at 0.37 eV; (0/−2) at 3.77 eV. That puts (0/−2) 1.94 eV below HSE06's conduction-band bottom.", "At a charge of −2, it has 1 Se at 1.66 Å, and 2 O atoms have moved 0.6 to 0.8 Å away from it. At a charge of 0, it has 1 Se at 1.61 Å. At a charge of +2, with two unpaired electrons and 98% of the atoms' spin on two O, it has 1 O at 1.22 Å, and one Se atom has moved 2.0 Å away from it.", "At a charge of +2, DD-RSH-CAM leaves a force of 3.2 eV/Å, net of any in the perfect cell, on an atom, so that state might gain up to some tenths of an eV by relaxing.", "Each charge's spin was chosen at a k-point that splits degenerate levels, and in PBEsol unless another came close there, so a higher one may be the true one. Only its likeliest places were calculated, so a lower one may have been missed. At a charge of +2 it has pushed one Se so far that it may have taken that atom's site, and left that atom as the interstitial. The two may then cost less apart. Only the nearest neighbours are listed, so longer bonds may be left out."], "on_the_method": {"known_error": "This sort of defect wasn't checked systematically, but donors' levels deeper than 0.1 eV were 0.4 eV from measured ones on average, and anion vacancies' 0.2 eV."}}, "run_times": {"this_property": ["Our DFT code, r²SCAN DFPT permittivity and Born charges with their ground state (28 atoms, 3×3×3 k-mesh, further k-points of its own for the field's response): 21 s on 16 vCPUs (AMD EPYC).", "Our DFT code, RPA@r²SCAN dielectric matrix at one q-point with its ground state (28 atoms, 1 k-point, 1,858 empty bands, 150 eV screening cutoff): 36 s on 16 vCPUs (AMD EPYC).", "Our DFT code, DD-RSH-CAM single point (28 atoms, 3×3×3 k-mesh): 80 s on 16 vCPUs (Intel Xeon 6975P-C).", "Our DFT code, DD-RSH-CAM's screened stand-in single point with band energies (28 atoms, 3×3×3 k-mesh, bands at 1 k-point): 3.0 min on 16 vCPUs (Intel Xeon).", "Our DFT code, r²SCAN single point (28 atoms, 3×3×3 k-mesh): 9 s on 4 vCPUs (Intel Xeon 6975P-C).", "Our DFT code, HSE06 single point with band energies (28 atoms, 3×3×3 k-mesh, bands at 1 k-point): 2.0 min on 16 vCPUs (Intel Xeon).", "Our DFT code, r²SCAN single point with band energies (28 atoms, 4×4×4 k-mesh, bands at 4 k-points): 30 s on 4 vCPUs (Intel Xeon).", "Our DFT code, r²SCAN DFPT Γ-point phonons, permittivity and Born charges with their ground state (28 atoms, 3×3×3 k-mesh, further k-points of its own for the field's response): 78 s on 16 vCPUs (AMD EPYC).", "pydefect, finite-size charge corrections, 25 runs: 2 to 4 s each on 4 vCPUs (AMD EPYC), summing to 61 s.", "Its runs, timed or not, include those on the perfect crystal, and the semilocal search for the defect's structures."]}}